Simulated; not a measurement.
{"formula": "La4Si2O7Se3", "space_group": "I4_1/amd", "property": "point defect", "of": {"defect": "Se on Si's site"}, "method": {"name": "HSE06 supercell at one k-point, with the atoms held where r²SCAN left them after a search in PBEsol, and corrected for its size", "program": "VASP 6.6.1, with our DFT code for the band gap and the permittivities, and pydefect 0.10.1 for the correction"}, "notes": ["Charges from +2 to −4 were calculated, in a supercell of 64 atoms whose images lie 11.4 Å apart. There, at one mean-value k-point, away from Γ, VASP relaxed 27 defect structures with PBEsol, and then, with r²SCAN, the best at each charge that the defect held. A relaxation stops, often at its first step in the second functional, once it is predicted to gain under 4 meV more in the first or 8 meV in the second, and that gain is counted. One that runs out of steps may have up to 50 meV left. The size correction (after Kumagai and Oba) uses a static permittivity of 17.6 to 18.1 by axis.", "Only the nearest neighbours are listed, so longer bonds may be left out.", "The remaining notes are on the crystal's structure and ground state.", "The gap in r²SCAN is typically 20 to 30% too narrow, by our tests."], "caution": "Some of these results are doubtful; see the notes after them.", "structure": {"origin_choice": 2, "cell": {"a": 12.307, "c": 14.75}, "sites": [["La", "16g", 0.1719, 0.4219, 0.875], ["La", "16h", 0, 0.0094, 0.3343], ["Si", "16h", 0, 0.1266, 0.0944], ["O", "8e", 0, 0.25, 0.1376], ["O", "16h", 0, 0.0274, 0.1698], ["O", "32i", 0.1155, 0.1098, 0.0421], ["Se", "4a", 0, 0.75, 0.125], ["Se", "4b", 0, 0.25, 0.375], ["Se", "16f", 0.3529, 0, 0]], "relaxed_in": "r²SCAN", "starting_structure": "a calculated one from the Materials Project"}, "values": {"host_band_gap_eV": 3.33, "stable_charges": [0, -2, -4], "transition_levels": [{"charges": "0/-2", "above_valence_band_eV": 1.24, "below_conduction_band_eV": 2.09}, {"charges": "-2/-4", "above_valence_band_eV": 1.99, "below_conduction_band_eV": 1.34}]}, "ground_state": {"method": "r²SCAN", "program": "our DFT code", "energy_above_hull_meV_per_atom": 0, "magnetic_order": "none"}, "notes_on_the_results": {"notes": ["VASP then ran HSE06 on five of the defect's structures and on the perfect cell, with the atoms held. Those are the states that were stable in r²SCAN or might become so, and the hybrid hasn't tested any other charge. The valence-band top is the perfect cell's highest level, moved by r²SCAN's step from its k-point to the true top, and the gap of 3.3 eV is HSE06's by our DFT code.", "As the Fermi level rises through the gap, the defect's charge goes from 0 to −2, then −4. (0/−2) lies 1.24 eV above the valence-band top and 2.09 eV below the conduction-band bottom. It takes more than one electron at once (negative U), and there the charge −1 lies 0.41 eV higher. (−2/−4) lies 1.99 eV above the valence-band top and 1.34 eV below the conduction-band bottom. It takes more than one electron at once (negative U), and there the charge −3 lies 0.19 eV higher. No positive state was found to be stable in the gap.", "Counting from the valence-band top, the study from r²SCAN's energies, in the same gap, has (0/−2) at 1.16 eV; (−2/−4) at 1.93 eV.", "At a charge of 0, it has 4 O at 1.82 to 1.92 Å, where Si had 4 O at 1.64 Å, and lies 0.6 Å off the site. At a charge of −2, it has 3 O at 1.98 to 2.52 Å and 1 Se at 2.53 Å, where Si had 4 O at 1.64 Å (of which 1 O is now 2.79 Å away), and lies 1.0 Å off the site, and 2 O atoms have moved 0.6 to 0.8 Å away from the defect's site. At a charge of −4, it has 2 O at 1.99 to 2.16 Å, where Si had 4 O at 1.64 Å (of which 2 O are now 3.04 Å away), and lies 1.3 Å off the site, and one O atom has moved 1.4 Å away from the defect's site.", "At a charge of 0, HSE06 leaves a force of 0.8 eV/Å, net of any in the perfect cell, on an atom, so that state might gain up to some tenths of an eV by relaxing.", "Much of the conduction-band bottom lies on La, whose 4f levels r²SCAN misplaces, so the defect's levels are less sure than usual.", "HSE06 often makes so wide a gap too narrow, by a few tenths of an eV or, in the widest, by over 2 eV, so levels may lie further from one edge or both than is given, and one just inside the true gap may be missed."], "on_the_method": {"known_error": "This sort of defect wasn't checked systematically, but donors' levels deeper than 0.1 eV were 0.3 eV from measured ones on average, and anion vacancies' 0.5 eV."}}, "run_times": {"this_property": ["Our DFT code, r²SCAN single point (64 atoms, 2×2×2 k-mesh): 23 s on 4 vCPUs (AMD EPYC).", "Our DFT code, HSE06 single point with band energies (64 atoms, 2×2×2 k-mesh, bands at 1 k-point): 14 min on 32 vCPUs (AMD EPYC).", "Our DFT code, r²SCAN single point with band energies (64 atoms, 16 k-points, bands at 4 k-points): 23 s on 16 vCPUs (AMD EPYC).", "Our DFT code, r²SCAN DFPT Γ-point phonons, permittivity and Born charges with their ground state (64 atoms, 16 k-points, further k-points of its own for the field's response): 5.2 min on 16 vCPUs (AMD EPYC).", "pydefect, finite-size charge corrections, 31 runs: 2 to 3 s each on 4 vCPUs, summing to 73 s.", "Its runs, timed or not, include those on the perfect crystal, and the semilocal search for the defect's structures."]}}